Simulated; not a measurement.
{"material": "amorphous Al₆₁Hf₂₇Ti₁₂ oxide", "family": "amorphous high-κ oxides", "design": {"base": "Al", "second": "Ti", "second_percent": 12, "third": "Hf", "third_percent": 27, "fourth": null, "fourth_percent": 0, "nitrogen": 0}, "nominal_atomic_percent": {"Al": 22.63, "Hf": 10.02, "O": 62.89, "Ti": 4.45}, "method": "One cell of this glass, which learned potentials quenched from the melt and DFT then relaxed. One cell's values scatter about the glass's. Springs kept the hot anions from pairing. So fast a quench leaves more disorder than a real glass has, and the composition may really crystallise or unmix. VASP then calculated the cells in r²SCAN+rVV10 at one k-point, without spin. A cell counts as relaxed if no force is over 0.15 eV/Å. A learned potential proposes how the ions follow a strain or a field, and directions in which it slides are pinned. That can leave one cell's modulus a fifth too high. The moduli are Voigt's averages, an upper bound. Neighbours are counted within 1.32 times the cation's usual distance to its three nearest anions, and their means are over the cations. The mean bond length averages each kind of bond's median. The formation energy is from the elements' crystals and molecules, whose runs had their own cutoff and k-meshes, with no correction. The electrons' responses are plain r²SCAN's. The spectrum is of independent electrons on a finer mesh, with the empty bands raised by HSE06's shift. Tauc's line is fitted where α is 30,000 to 200,000 per cm, and no gap is given where it ends well below the cells' lowest transitions. The index is at 633 nm, from ε∞ in a finite field, with that spectrum's dispersion.", "check_against_measurements": {"summary": "Against measurements on dense films and bulk glasses of oxides and oxynitrides, this method's mean error, and its root-mean-square error in a change, were: density 1% low and 5% (45 cases); Young's modulus 18% low and 21% (29 cases); index 1% high and 3% (34 cases); dielectric constant κ 3% low and 37% (76 cases); Tauc gap 13% low and 23% (31 cases, and 1 with no value). Over amorphous materials of all sorts, they were 1% high and 2% for 50 bond lengths, and 1% high and 13% for 53 coordination numbers. No formation energy or thermal conductivity was compared.", "properties": {"density": {"bar": "met", "least_change_taken_as_resolved": "12%"}, "Young's modulus": {"bar": "missed, with an error in a change of 21% (23% among films), against a bar of 11% and 64% for predicting no change", "least_change_taken_as_resolved": "26%"}, "refractive index": {"bar": "missed, with an error in a change of 4.1% among films, against a bar of 3.5% and 19% for predicting no change", "least_change_taken_as_resolved": "7%"}, "dielectric constant κ": {"bar": "missed, with an error in a change of 37% (45% among films), against a bar of 15% and 90% for predicting no change", "least_change_taken_as_resolved": "57%"}, "Tauc gap": {"bar": "missed, with an error in a change of 23%, against a bar of 9% and 39% for predicting no change", "least_change_taken_as_resolved": "26%"}, "mean bond length": {"bar": "missed, with an error in a change of 2.7% among films, against a bar of 2% and 22% for predicting no change", "least_change_taken_as_resolved": "4%"}, "mean coordination number": {"bar": "missed, with an error in a change of 13% (15% among films), against a bar of 10% and 69% for predicting no change", "least_change_taken_as_resolved": "17%"}}}, "atoms_in_the_cell": {"Al": 24, "Hf": 10, "O": 64, "Ti": 4}, "density_g_per_cm3": 5.271, "youngs_modulus_gpa": 136.624, "mean_coordination": 5.184, "mean_bond_length_angstrom": 1.917, "formation_energy_ev_per_atom": -3.378, "static_dielectric_constant": 13.467, "refractive_index": 1.885, "tauc_gap_ev": 4.373, "bulk_modulus_gpa": 124.473, "shear_modulus_gpa": 51.867, "electronic_dielectric_constant": 3.465, "hse06_gap_between_levels_at_gamma_ev": 4.48, "failures": [], "structure_from_the_learned_potential": {"cubic_cell_side_angstrom": 10.484, "positions_angstrom": {"Al": [[3.794, 4.979, 3.614], [1.882, 0.294, 1.45], [4.072, 8.574, 2.965], [7.007, 8.375, 7.347], [1.787, 7.381, 8.294], [0.998, 5.701, 6.004], [0.044, 0.719, 3.685], [4.634, 0.42, 0.938], [0.976, 5.867, 2.736], [8.392, 6.228, 6.058], [7.75, 3.36, 5.107], [5.06, 2.102, 4.325], [5.991, 3.212, 1.46], [2.529, 9.809, 8.988], [4.916, 4.051, 6.32], [3.169, 10.482, 5.765], [3.003, 7.232, 0.509], [2.001, 2.808, 4.812], [5.942, 9.737, 5.208], [4.761, 3.191, 8.788], [9.073, 2.881, 7.345], [0.096, 2.839, 1.977], [8.476, 2.112, 10.146], [9.429, 7.077, 8.486]], "Hf": [[7.72, 8.123, 3.611], [3.79, 7.279, 5.562], [3.052, 3.703, 0.891], [7.589, 0.729, 2.287], [10.188, 10.166, 9.0], [8.708, 10.426, 6.17], [7.05, 5.02, 9.17], [7.22, 8.512, 0.325], [10.389, 8.5, 1.443], [1.971, 2.533, 7.733]], "O": [[2.092, 1.375, 5.888], [5.4, 8.125, 6.352], [4.718, 0.563, 5.07], [6.323, 6.716, 10.081], [0.811, 2.307, 3.689], [5.616, 4.556, 7.819], [7.246, 2.144, 0.858], [4.439, 2.158, 1.093], [6.629, 10.218, 6.818], [7.495, 10.341, 4.294], [5.564, 4.004, 10.249], [8.861, 0.404, 10.327], [8.399, 4.412, 6.369], [4.0, 10.404, 9.869], [6.212, 10.123, 1.112], [2.345, 4.668, 2.628], [8.022, 3.146, 8.776], [3.645, 10.076, 7.433], [3.627, 3.103, 4.198], [2.973, 7.979, 9.418], [0.166, 3.513, 8.143], [7.619, 6.685, 7.704], [8.579, 2.002, 5.796], [10.199, 4.599, 2.391], [8.059, 3.729, 3.473], [9.599, 7.058, 2.622], [1.229, 9.733, 0.121], [1.151, 8.979, 8.023], [1.351, 4.629, 0.272], [3.898, 2.888, 7.114], [6.406, 9.047, 8.991], [8.475, 9.282, 2.034], [10.024, 6.459, 6.722], [0.754, 10.018, 2.578], [4.338, 5.318, 5.321], [2.366, 6.607, 6.846], [3.128, 9.03, 4.724], [7.236, 4.811, 1.262], [6.086, 1.929, 2.965], [4.458, 7.836, 1.335], [3.818, 6.846, 3.555], [1.49, 3.967, 6.038], [1.21, 6.238, 4.409], [3.742, 5.657, 0.395], [8.922, 5.625, 9.587], [3.055, 3.213, 9.355], [9.409, 1.479, 2.511], [3.464, 10.167, 2.085], [10.234, 10.228, 5.045], [9.243, 8.218, 10.188], [5.661, 1.637, 8.743], [9.807, 3.073, 0.307], [6.042, 3.13, 5.367], [5.695, 8.73, 3.752], [4.966, 4.502, 2.325], [1.671, 2.048, 1.307], [1.521, 0.88, 8.716], [6.899, 7.21, 1.963], [1.525, 7.219, 1.547], [9.509, 1.092, 7.759], [7.938, 8.233, 5.667], [0.58, 6.438, 9.042], [8.941, 8.965, 7.809], [7.856, 6.158, 4.32]], "Ti": [[10.466, 4.546, 9.71], [5.282, 10.473, 8.374], [8.417, 5.247, 2.644], [5.483, 6.048, 1.129]]}}, "structure_relaxed_by_dft": {"cubic_cell_side_angstrom": 10.475, "positions_angstrom": {"Al": [[3.798, 4.978, 3.604], [1.877, 0.301, 1.451], [4.069, 8.573, 2.964], [6.981, 8.355, 7.339], [1.785, 7.371, 8.294], [0.998, 5.711, 5.998], [0.046, 0.712, 3.699], [4.635, 0.421, 0.94], [0.972, 5.881, 2.734], [8.38, 6.22, 6.059], [7.749, 3.351, 5.094], [5.057, 2.098, 4.316], [5.987, 3.205, 1.454], [2.522, 9.805, 8.978], [4.918, 4.046, 6.315], [3.158, 10.472, 5.754], [3.006, 7.24, 0.511], [2.002, 2.82, 4.803], [5.933, 9.732, 5.196], [4.755, 3.183, 8.775], [9.059, 2.88, 7.341], [0.097, 2.83, 1.976], [8.473, 2.092, 10.131], [9.419, 7.066, 8.483]], "Hf": [[7.722, 8.111, 3.611], [3.77, 7.268, 5.542], [3.053, 3.705, 0.88], [7.591, 0.731, 2.278], [10.175, 10.152, 8.993], [8.69, 10.411, 6.174], [7.038, 5.009, 9.187], [7.212, 8.512, 0.326], [10.383, 8.504, 1.44], [1.963, 2.536, 7.722]], "O": [[2.085, 1.38, 5.879], [5.379, 8.114, 6.348], [4.709, 0.564, 5.064], [6.313, 6.712, 10.086], [0.808, 2.305, 3.692], [5.621, 4.548, 7.816], [7.247, 2.147, 0.856], [4.436, 2.156, 1.092], [6.617, 10.203, 6.813], [7.486, 10.331, 4.295], [5.543, 3.986, 10.241], [8.838, 0.379, 10.343], [8.39, 4.403, 6.361], [3.992, 10.405, 9.859], [6.209, 10.118, 1.11], [2.342, 4.671, 2.625], [8.015, 3.148, 8.779], [3.629, 10.068, 7.425], [3.628, 3.102, 4.187], [2.971, 7.984, 9.411], [0.159, 3.508, 8.133], [7.608, 6.673, 7.708], [8.58, 1.994, 5.785], [10.201, 4.591, 2.381], [8.058, 3.719, 3.456], [9.611, 7.038, 2.607], [1.22, 9.731, 0.121], [1.138, 8.966, 8.026], [1.348, 4.632, 0.271], [3.903, 2.878, 7.104], [6.398, 9.033, 8.985], [8.476, 9.27, 2.041], [10.012, 6.455, 6.719], [0.754, 10.013, 2.579], [4.339, 5.315, 5.312], [2.364, 6.598, 6.848], [3.128, 9.026, 4.7], [7.234, 4.812, 1.239], [6.086, 1.927, 2.958], [4.467, 7.85, 1.33], [3.82, 6.839, 3.537], [1.494, 3.977, 6.029], [1.221, 6.263, 4.407], [3.743, 5.667, 0.409], [8.911, 5.624, 9.585], [3.051, 3.211, 9.341], [9.412, 1.469, 2.51], [3.459, 10.161, 2.082], [10.214, 10.186, 5.042], [9.23, 8.204, 10.181], [5.667, 1.63, 8.735], [9.803, 3.052, 0.305], [6.042, 3.126, 5.357], [5.696, 8.719, 3.745], [4.987, 4.51, 2.327], [1.668, 2.053, 1.303], [1.517, 0.879, 8.703], [6.902, 7.206, 1.97], [1.532, 7.223, 1.545], [9.473, 1.097, 7.776], [7.91, 8.215, 5.673], [0.579, 6.427, 9.04], [8.931, 8.953, 7.805], [7.875, 6.147, 4.314]], "Ti": [[10.447, 4.539, 9.707], [5.273, 10.461, 8.361], [8.423, 5.235, 2.629], [5.48, 6.061, 1.149]]}}, "run_times": ["melt and quench on the learned potential PET-MAD-S 1.6 (with VASP's single points, to correct its pressure), 6 runs (97 to 102 atoms): 2,924 to 8,528 s each on 4 vCPUs (AMD EPYC, Intel Xeon).", "r²SCAN+rVV10 relaxation in VASP, 6 runs (97 to 102 atoms): 225 to 704 s each on 16 vCPUs (AMD EPYC, Intel Xeon).", "r²SCAN response to a field in VASP, 4 runs (97 to 102 atoms): 725 to 824 s each on 16 vCPUs (AMD EPYC, Intel Xeon).", "r²SCAN+rVV10 force constants in VASP, 4 runs (97 to 102 atoms): 475 to 997 s each on 16 vCPUs (AMD EPYC, Intel Xeon).", "r²SCAN+rVV10 elastic constants in VASP, 6 runs (97 to 102 atoms): 812 to 1,135 s each on 16 vCPUs (AMD EPYC, Intel Xeon).", "HSE06 levels in VASP, 4 runs (97 to 102 atoms): 139 to 303 s each on 16 vCPUs (AMD EPYC, Intel Xeon).", "r²SCAN optical spectrum in VASP, 4 runs (97 to 102 atoms): 448 to 775 s each on 16 vCPUs (AMD EPYC)."]}